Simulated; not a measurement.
{"formula": "Al2SiO5", "space_group": "Pnnm", "property": "point defect", "of": {"defect": "interstitial Al"}, "method": {"name": "r²SCAN supercell at one k-point, searched from several starting structures in PBEsol, corrected for its size, and set against HSE06's band edges", "program": "VASP 6.6.1, with our DFT code for the band edges and the permittivity, and pydefect 0.10.1 for the correction", "known_error": "This sort of defect wasn't checked systematically, but donors' levels deeper than 0.1 eV were 0.4 eV from measured ones on average, and anion vacancies' 0.6 eV; formation energies were 0.5 eV off for Schottky and Frenkel pairs, nearly all in halides, and a like calculation of neutral oxygen vacancies was 0.8 eV off."}, "notes": ["Charges from +3 to +1 were calculated, in a supercell of 64 atoms whose images lie 9.6 Å apart. There, at one mean-value k-point, away from Γ, VASP relaxed eight defect structures with PBEsol, and then, with r²SCAN, the best at each charge that the defect held. A relaxation stops, often at its first step in the second functional, once it is predicted to gain under 4 meV more in the first or 8 meV in the second, and that gain is counted. One that runs out of steps may have up to 50 meV left. The size correction (after Kumagai and Oba) uses a static permittivity of 5.4 to 8.6 by axis.", "The remaining notes are on the crystal's structure and ground state.", "The gap in r²SCAN is typically 20 to 30% too narrow, by our tests."], "caution": "Some of these results are doubtful; see the notes after them.", "values": {"host_band_gap_eV": 6.83, "stable_charges": [3, 2, 1, 0], "further_charges_may_be_stable": true, "transition_levels": [{"charges": "+3/+2", "above_valence_band_eV": 2.28, "below_conduction_band_eV": 4.54}, {"charges": "+2/+1", "above_valence_band_eV": 3.58, "below_conduction_band_eV": 3.25}, {"charges": "+1/0", "above_valence_band_eV": null, "below_conduction_band_eV": null}], "formation_energy_with_fermi_level_at_valence_band_top_eV": {"+3": -5.93, "+2": -3.65, "+1": -0.07, "0": null}, "formation_energy_with_fermi_level_in_mid_gap_eV": 3.18, "growth_for_these_energies": {"favours_the_defect": "most", "chemical_potentials_from_elements_at_0_K_eV": {"Al": -1.45}, "in_equilibrium_with": ["elemental Si", "solid Al₂O₃ from the Materials Project"]}, "opposite_growth": {"chemical_potentials_from_elements_at_0_K_eV": {"Al": -6.64}, "in_equilibrium_with": ["O₂ gas at 1000 K and 1 bar", "solid SiO₂ from the Materials Project"], "adds_to_formation_energy_eV": 5.19}, "unpaired_electrons": {"+3": 0, "+2": 1, "+1": 0}, "capture_of_a_carrier": {"charge_before": 1, "captures": "hole", "zero_phonon_line_eV": 3.58, "relaxation_energy_eV": 1.62, "mean_phonon_energy_meV": 55, "huang_rhys_factor": 29.7, "classical_barrier_to_nonradiative_capture_eV": 0.59, "emission_peak_if_radiative_eV": 1.96, "emission_width_at_300_K_eV": 0.79}}, "structure": {"cell": {"a": 7.791, "b": 7.897, "c": 5.558}, "sites": [["Al", "4e", 0, 0, 0.2418], ["Al", "4g", 0.1297, 0.3612, 0], ["Si", "4g", 0.2462, 0.7484, 0], ["O", "4g", 0.0773, 0.1371, 0], ["O", "4g", 0.1029, 0.5999, 0], ["O", "4g", 0.4247, 0.6376, 0], ["O", "8h", 0.2298, 0.8666, 0.2396]], "relaxed_in": "r²SCAN", "starting_structure": "a measured one from the Crystallography Open Database"}, "ground_state": {"method": "r²SCAN", "program": "our DFT code", "energy_above_hull_meV_per_atom": 0, "magnetic_order": "none"}, "notes_on_the_results": {"notes": ["Aligned by the mean electrostatic potential, HSE06's valence-band top lies 0.91 eV below r²SCAN's, and its conduction-band bottom 0.24 eV above r²SCAN's, whose gap is 5.68 eV with the supercell's settings. Unless it is said below, a deep level stays put while those edges move, so its depth changes by that edge's shift.", "The level (+1/0) isn't settled: at a charge of 0, its electron might trap itself in so polar a crystal, and no distortion that would trap it was calculated. It isn't known whether the defect can turn negative.", "At a charge of +3, it has 4 O at 1.77 to 1.87 Å, and one O atom has moved 0.8 Å towards it. At a charge of +2, with one unpaired electron and 58% of the atoms' spin on one Al, it has 3 O at 1.83 to 1.94 Å. At a charge of +1, it has 3 O at 2.03 to 2.25 Å.", "From its element at 0 K, whatever else that would form, it costs 1.45 eV less.", "At a charge of +1 the defect can capture a hole from the valence-band top, which frees 3.58 eV. The atoms then move, by 2.3 amu^½ Å in mass-weighted distance, and give 1.62 eV to phonons, so the emission peaks at 1.96 eV. Of that relaxation, 0.47 eV is the correction for the cell's size, mostly for the ions' polarisation beyond it. The motion and its forces are only those within the cell. By the forces that set off that motion, the phonons' mean energy is 55 meV, and so the Huang–Rhys factor is 30. That makes the band 0.70 eV wide at half its height in the cold, and 0.79 eV at 300 K. The two states' parabolas cross 0.59 eV up, which is the classical barrier to capture without light. Any error in HSE06's gap passes into these energies. Stiff modes rule the phonons' mean energy, so the Huang–Rhys factor is a lower bound. The hole is taken from its band's edge, though by this method it first traps itself in this crystal, by 1.17 eV, which would lower the zero-phonon line by as much. In our tests in GaN, this method's emission peaks were 0.15 to 0.9 eV too low.", "These further numbers aren't settled. With a calculated band mass of 0.47 free-electron masses, a hydrogen-like model would bind the electron at a charge of 0 by roughly 0.13 eV.", "These numbers aren't settled, and are only for information. With the Fermi level at the valence-band top, the formation energy came out at 6.63 eV or less at a charge of 0. A bound isn't a run's energy, but that of the next charge with a weakly bound carrier added.", "O₂ is taken as no richer than at 1000 K and 1 bar, and all else is at 0 K. With the Fermi level less than 1.98 eV above the valence-band top its energy is below zero, so it would form until it had pushed the Fermi level back.", "The size correction reaches 3.6 eV, so the energy at a charge of +3 and +2 is less sure. Each charge's spin was chosen at a k-point that splits degenerate levels, and in PBEsol unless another came close there, so a higher one may be the true one. Only its likeliest places were calculated, so a lower one may have been missed. Only the nearest neighbours are listed, so longer bonds may be left out. HSE06 often makes so wide a gap too narrow, by a few tenths of an eV or, in the widest, by over 2 eV, so levels may lie further from one edge or both than is given, and one just inside the true gap may be missed. The edges' error also passes into the formation energies of charged states, and of those with a shallow or localised carrier.", "Another form of this crystal is 2 meV per atom lower, so this one may be unstable to a distortion that this supercell can't hold."]}, "run_times": {"this_property": ["Our DFT code, r²SCAN single point (32 atoms, 24 k-points): 11 s on 4 vCPUs (AMD EPYC).", "Our DFT code, HSE06 single point (32 atoms, 16 k-points): 43 s on 16 vCPUs (AMD EPYC).", "Our DFT code, r²SCAN single point with band energies (32 atoms, 54 k-points, bands at 4 k-points): 16 s on 4 vCPUs (AMD EPYC).", "Our DFT code, r²SCAN DFPT Γ-point phonons, permittivity and Born charges with their ground state (32 atoms, 24 k-points, further k-points of its own for the field's response): 50 s on 16 vCPUs (AMD EPYC).", "pydefect, finite-size charge corrections, 13 runs: 2 to 3 s each on 4 vCPUs (AMD EPYC), summing to 31 s.", "Its runs, timed or not, include those on the perfect crystal, and any on an element, but not those behind its hull of competing phases."]}}